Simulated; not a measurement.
{"formula": "Cs3Ba2PaTe6", "space_group": "C2/m", "property": "relaxed structure and formation energy", "method": {"name": "r²SCAN+rVV10", "program": "dft", "known_error": "On compounds of Pa to Cm in our tests, with or without rVV10, it missed over 50 measured formation enthalpies by 0.07 to 0.08 eV per atom and 147 volumes by 2.2% on average. Its competing phases and elements may have used any of our builds. Put on one zero, their energies agreed within 0.13 meV per atom in nine of ten, but about one magnetic run in fifty ended in another state."}, "notes": ["A learned potential took the relaxation's first steps, and DFT finished it. No distortion of lower symmetry was looked for, except any that an order of spins or orbitals brings, so the crystal may be unstable against one.", "The values with spin–orbit coupling rest on a further run, with no atom moved. All the others leave it out. With Pa to Cm we haven't tested the coupling's effect on the formation energy against measurement, and it can differ much between functionals and between programs.", "The hull is built from a list of measured and predicted phases of these elements, in the same method. Most of those were relaxed by a learned potential and then loosely by DFT, which in a few left the potential's cell as it was.", "In our tests the cohesive energies of Th to Cm missed by up to 1 eV per atom.", "A label such as Cs1 counts that element's sites, in the structure's order.", "The formation energy is relative to bcc Cs, bcc Ba, tetragonal Pa and trigonal Te.", "Our list of phases has no other structure of this formula, so none was compared.", "Few compounds of Pa have been made, so a missing competing phase is likelier than usual.", "Protactinium has no stable isotope, so this crystal is radioactive.", "The gap in r²SCAN+rVV10 is typically 20 to 30% too narrow, by our tests.", "With spin–orbit coupling a gap in r²SCAN+rVV10 is usually too narrow, so it needn't be nearer the real one than the gap without."], "structure": {"cell": {"a": 8.468, "b": 14.591, "c": 9.178, "beta": 107.78}, "sites": [["Cs", "2a", 0, 0, 0], ["Cs", "4g", 0, 0.3215, 0], ["Ba", "4h", 0, 0.165, 0.5], ["Pa", "2d", 0, 0.5, 0.5], ["Te", "4i", 0.2771, 0, 0.7048], ["Te", "8j", 0.2132, 0.3525, 0.699]], "relaxed_in": "r²SCAN+rVV10", "before_relaxation": {"source": "a calculated one from the Alexandria database", "space_group": "C2/m", "cell": {"a": 8.58, "b": 14.821, "c": 9.301, "beta": 107.99}, "sites": [["Cs", "2a", 0, 0, 0], ["Cs", "4g", 0, 0.3257, 0], ["Ba", "4h", 0, 0.1657, 0.5], ["Pa", "2d", 0, 0.5, 0.5], ["Te", "4i", 0.2766, 0, 0.6997], ["Te", "8j", 0.2121, 0.3536, 0.6974]]}}, "values": {"formation_energy_eV_per_atom": -1.559, "energy_above_hull_meV_per_atom": 0, "cohesive_energy_eV_per_atom": 3.95, "band_gap_eV": 1.44, "gap_is_direct": true, "least_direct_gap_eV": 1.44, "density_g_per_cm3": 5.14, "volume_Å3_per_atom": 45.0, "magnetic_order": "none", "formation_energy_with_spin_orbit_eV_per_atom": -1.565, "band_gap_with_spin_orbit_eV": 1.27, "least_direct_gap_with_spin_orbit_eV": 1.28, "dimensions_of_bonding": 3, "is_polar": false, "nearest_neighbours_Å": {"Pa–Te": 3.03, "Ba–Te": 3.47, "Cs–Te": 3.75}, "neighbours": {"Cs1": "6 Te (4 at 3.75 and 2 at 4.09 Å) [CsTe₆ octahedron, angles 70 to 110°]", "Cs2": "6 Te (2 at 3.76, 2 at 3.82 and 2 at 3.98 Å) [CsTe₆ octahedron, angles 69 to 105°]", "Ba": "6 Te (4 at 3.47 and 2 at 3.48 Å) [BaTe₆ octahedron, angles 76 to 97°]", "Pa": "6 Te (4 at 3.03 and 2 at 3.04 Å) [PaTe₆ octahedron]", "Te1": "1 Pa at 3.04 Å, 2 Ba at 3.48 Å and 3 Cs (2 at 3.82 and 1 at 4.09 Å)", "Te2": "1 Pa at 3.03 Å, 2 Ba at 3.47 Å and 3 Cs (1 at 3.75, 1 at 3.76 and 1 at 3.98 Å)"}, "lowest_mixture_of_other_formulas": [{"formula": "Cs2PaTe3", "space_group": "P2_1/c", "share_of_atoms": 0.5, "formation_energy_eV_per_atom": -1.298, "structure_is_by_analogy": true}, {"formula": "BaTe", "space_group": "Fm-3m", "share_of_atoms": 0.333, "formation_energy_eV_per_atom": -2.114, "structure_is_from": "the Materials Project"}, {"formula": "Cs2Te2", "space_group": "Pbam", "share_of_atoms": 0.167, "formation_energy_eV_per_atom": -1.103, "structure_is_from": "the Materials Project"}], "energy_above_that_mixture_meV_per_atom": -22}, "notes_on_the_results": {"notes": ["Through its 6 Te, Ba shares edges with 3 Ba and 3 Pa. Through its 6 Te, Pa shares edges with 6 Ba. That count leaves out Cs.", "The relaxed crystal is itself among the listed phases, one from Alexandria.", "No moments survive from a start with parallel spins.", "The band gap is direct, at the zone-boundary point k = (0, 1, 0.5). Here k is in the reciprocal axes of the conventional cell."]}, "run_times": {"relaxation_and_ground_state": ["The learned potential PET-MAD, first guess at the structure, which DFT may not use (12 atoms): 9 s on 4 vCPUs (AMD EPYC).", "r²SCAN+rVV10 single point (12 atoms, 3×3×3 k-mesh, spin-polarised): 11 s on 16 vCPUs (Intel Xeon).", "r²SCAN+rVV10 single point (12 atoms, 16 k-points): 20 s on 4 vCPUs (Intel Xeon).", "r²SCAN+rVV10 relaxation, 2 runs (12 atoms): 8 s (3×3×3 k-mesh, 6 steps) and 15 s (84 k-points, 2 steps) on 16 vCPUs.", "r²SCAN+rVV10 single point with band energies, 3 runs (12 atoms, 3×3×3 k-mesh): from 7 s (bands at 34 k-points) to 20 s (bands at 62 k-points) on 16 vCPUs, summing to 42 s.", "r²SCAN+rVV10+SOC single point with band energies, 2 runs (12 atoms, 16 k-points): 18 s (bands at 10 k-points) and 28 s (with a search for the band edges over many further k-points) on 16 vCPUs (Intel Xeon).", "Together these used 34 vCPU-minutes."]}}